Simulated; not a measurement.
{"formula": "PtInBi", "space_group": "F-43m", "property": "band gap", "method": {"name": "HSE06, without phonons or spin–orbit coupling, but for the values that name the coupling", "program": "dft", "known_error": "In our tests HSE06 closed several narrow gaps, of up to 0.3 eV, and an optical one of 0.75 eV. A zero can also be false where the real crystal has a lower symmetry."}, "values": {"band_gap_eV": 0.0, "band_gap_with_spin_orbit_eV": 0.0}, "structure": {"cell": {"a": 6.62}, "sites": [["Pt", "4a", 0, 0, 0], ["In", "4c", 0.25, 0.25, 0.25], ["Bi", "4d", 0.75, 0.75, 0.75]], "relaxed_in": "r²SCAN", "starting_structure": "a calculated one from the Alexandria database"}, "ground_state": {"method": "r²SCAN", "program": "dft", "energy_above_hull_meV_per_atom": 84, "band_gap_eV": 0.0, "band_gap_with_spin_orbit_eV": 0.0, "magnetic_order": "none"}, "notes_on_the_results": {"notes": ["When HSE06 is made self-consistent with spin–orbit coupling, there is still no gap."]}, "run_times": {"this_property": ["HSE06 single point with band energies (3 atoms, 6×6×6 k-mesh, bands at 4 k-points): 57 s on 16 vCPUs (Intel Xeon).", "r²SCAN+SOC single point with band energies (3 atoms, 7×7×7 k-mesh, with a search for the band edges over many further k-points): 6 s on 4 vCPUs (Intel Xeon).", "HSE06+SOC single point with band energies (3 atoms, 6×6×6 k-mesh, bands at 2 k-points): 2.4 min on 16 vCPUs (Intel Xeon).", "Together these used 53 vCPU-minutes."]}}